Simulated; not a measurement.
{"molecule": "SiMe2(iPr)", "what": "The cross section and rate for the ionisation of isopropyldimethylsilicon by electrons, with its polarisability, in the gas", "formula": "C5H13Si", "ligands": {"Me": "methyl", "iPr": "isopropyl"}, "about": "Each species is calculated as one molecule in vacuum, in its lowest form found. Molecules are chosen to fill series, and some have never been made.", "series": ["The ions of MMe2(iPr), in the gas", "The ions of Si(iPr)X2, in the gas", "The ions of SiMe2X, in the gas", "The ions of SiMe₃₋ₙ(iPr)ₙ, in the gas"], "method": {"structure": "The lowest form found of the neutral, a doublet, from starts that the learned potential OrbMol-v2 proposed. It was relaxed in ωB97X-D3(BJ), in PySCF.", "cross_section": "The binary-encounter-Bethe (BEB) model of Kim and Rudd (Phys. Rev. A 50, 3954), a formula with no fitted constant, on the binding and kinetic energies of Hartree–Fock orbitals from PySCF 2.15.1. Those are in def2-TZVP. The level with the largest share (96%) of the orbital that ωB97X-D3(BJ)'s ion lacks is moved to ωB97M-V's vertical ionisation energy, as is any that lies above that, and the others keep Hartree–Fock's energies, which are often too deep. The rates depend strongly on those levels, so they're rougher than the peak. It's the total over all the ions that a collision gives, but leaves out excitation followed by autoionisation. Orbitals of like energies are listed together. Atoms beyond Ne have that basis uncontracted, and SBKJC core potentials, after Huo and Kim (Chem. Phys. Lett. 319, 576). Ionisation from those cores is left out.", "on_G₀W₀'s_levels": "The same sum, on ωB97X-D3(BJ)'s orbitals in that basis, with their binding energies from PySCF's G₀W₀ (density-fitted, by analytic continuation), and with no level moved. Each estimates a band of the photoelectron spectrum, without spin–orbit coupling, though beyond about 20 eV a real band often breaks up into satellites. Levels that DFT puts deeper than 40 eV only keep DFT's energies, and are marked so. A level's make-up is Löwdin's, in the free atoms' orbitals. Each spin has levels of its own, which only roughly stand for the ion's multiplets.", "dipole_and_polarisability": "ωB97M-V without its VV10 term, in PySCF, with all electrons in x2c-TZVPPall and diffuse functions. The polarisability is the electronic part alone, from the dipole in small static fields."}, "checks_against_measurements": ["On 13 measured peak cross sections of main-group molecules (etchants, CO2 and halides of Si, Ga, Ge and Sn), BEB on Hartree–Fock's levels is off by a mean of 1.54 Å² (20.6%), and it misses the limits that were set beforehand (20% in values, 50% in their differences, and 85% of those with the right sign). Its mean signed error is -9.8%, and its largest is 3.71 Å². Its differences between related molecules are 38% off, and 10 of the 11 that are clearly not zero have the right sign. On those 13, BEB on G₀W₀'s levels is off by 22.7%, and misses the limits too. On 7 more (alcohols, oxides of nitrogen and C2H2), which are too few to judge, the two are off by 12.5% and 20.6%, or 16.1% and 19.5% with a rough value for SiMe4.", "The rates, and the cross sections away from the peak, aren't checked.", "On 240 measured photoelectron bands up to 20 eV, of 50 small closed-shell molecules with no metal (matched in order), G₀W₀ is off by a mean of 0.24 eV (1.6%) and at most 1.0 eV, which passes the limit of 3% that was set beforehand. On 58 measured first bands of closed shells, many with heavy atoms, G₀W₀ is off by a mean of 0.15 eV (1.3%) and at most 0.5 eV, which passes the limit of 3% that was set beforehand. Radicals' aren't checked.", "On 16 measured polarisabilities (of hydrides, halides, three metallocenes and OsO4), ωB97M-V is off by a mean of 0.31 Å³ (3.6%), which passes the limit of 6% that was set beforehand, as do its trends. It had no case like this one, so this counts as unchecked."], "vertical_ionisation_energy_eV": {"ωB97M-V": 6.96, "PBE0-D3(BJ)": 7.13, "r²SCAN-D4": 7.17, "B2GP-PLYP-D3(BJ)": 7.07, "CCSD(T)": 7.14}, "Hartree–Fock_orbitals_[binding_eV,kinetic_eV,electrons]": [[8.1, 18.5, 1, "moved to the ionisation energy"], [10.7, 29.9, 1], [10.9, 29.6, 1], [11.7, 28.7, 2], [13.0, 31.2, 4], [14.4, 27.1, 3], [14.7, 25.9, 5], [15.1, 25.5, 3], [15.4, 23.5, 2], [15.8, 22.1, 1], [16.5, 24.8, 2], [17.2, 21.2, 1], [17.6, 20.5, 1], [21.6, 32.0, 2], [25.1, 33.9, 4], [25.8, 30.2, 2], [28.6, 33.4, 2], [305.0, 435.9, 10]], "BEB_cross_section_Å²": {"8 eV": 0.23, "10 eV": 0.657, "12 eV": 1.17, "15 eV": 2.57, "20 eV": 6.6, "30 eV": 12.3, "50 eV": 16.8, "70 eV": 17.6, "100 eV": 16.9, "200 eV": 13.1, "500 eV": 7.53, "1000 eV": 4.53}, "its_peak": {"eV": 70, "Å²": 17.6}, "BEB_rate_coefficient_for_Maxwellian_electrons_m³_per_s": {"kT = 2 eV": {"value": 8.3e-16, "with_the_methods'_highest_and_lowest_ionisation_energies": [7.4e-16, 8.3e-16]}, "kT = 3 eV": {"value": 4.7e-15, "with_the_methods'_highest_and_lowest_ionisation_energies": [4.4e-15, 4.7e-15]}, "kT = 5 eV": {"value": 2.6e-14, "with_the_methods'_highest_and_lowest_ionisation_energies": [2.5e-14, 2.6e-14]}, "kT = 10 eV": {"value": 1.3e-13, "with_the_methods'_highest_and_lowest_ionisation_energies": [1.2e-13, 1.3e-13]}}, "on_G₀W₀'s_levels": {"G₀W₀_levels_[binding_eV,kinetic_eV,electrons,make-up]": [[7.5, 18.7, 1, "67% Si 3p"], [10.0, 30.4, 1, "62% C 2p"], [10.2, 30.3, 1, "61% C 2p"], [11.0, 29.4, 2, "70% C 2p"], [12.2, 31.7, 4, "66% C 2p, 31% H 1s"], [13.7, 27.5, 5, "60% C 2p, 37% H 1s"], [14.0, 26.1, 4, "60% C 2p, 34% H 1s"], [14.3, 25.9, 2, "64% C 2p, 30% H 1s"], [14.6, 23.2, 3, "60% C 2p, 28% H 1s"], [15.3, 25.5, 2, "66% C 2p, 25% H 1s"], [16.0, 21.3, 2, "64% C 2p"], [19.3, 32.6, 2, "33% C 2s, 30% H 1s"], [22.1, 34.8, 4, "50% C 2s, 36% H 1s"], [22.6, 30.7, 2, "50% C 2s, 34% H 1s"], [24.7, 33.9, 2, "62% C 2s, 23% H 1s"], [279.2, 435.5, 10, "99% C 1s", "DFT's"]], "BEB_cross_section_Å²": {"8 eV": 0.0999, "10 eV": 0.47, "12 eV": 1.15, "15 eV": 3.12, "20 eV": 7.75, "30 eV": 14.1, "50 eV": 18.8, "70 eV": 19.4, "100 eV": 18.5, "200 eV": 14.3, "500 eV": 8.15, "1000 eV": 4.89}, "its_peak": {"eV": 68, "Å²": 19.5}, "BEB_rate_coefficient_for_Maxwellian_electrons_m³_per_s": {"kT = 2 eV": 7.4e-16, "kT = 3 eV": 4.9e-15, "kT = 5 eV": 2.9e-14, "kT = 10 eV": 1.4e-13}, "agreement": "Its first level, at 7.45 eV, is 7% above ωB97M-V's vertical ionisation energy. Its peak is 11% above that on Hartree–Fock's levels, and its rate at kT = 3 eV is 5% above theirs."}, "in_ωB97M-V": {"dipole_moment_D": 0.61, "mean_polarisability_Å³": 14.3}, "atoms_in_ωB97X-D3(BJ)_Å": "Si 0.000 0.000 0.000; C 1.620 -0.719 -0.635; H 1.622 -1.819 -0.601; H 2.469 -0.360 -0.032; H 1.795 -0.409 -1.680; C 0.096 1.879 -0.008; H 0.866 2.241 0.691; H -0.866 2.330 0.283; H 0.357 2.249 -1.015; C -1.367 -0.019 -2.484; C -1.455 -0.593 -1.061; C -1.555 -2.124 -1.085; H -1.359 1.082 -2.485; H -2.226 -0.345 -3.098; H -0.452 -0.360 -2.997; H -2.368 -0.192 -0.584; H -1.644 -2.543 -0.070; H -2.430 -2.460 -1.667; H -0.661 -2.572 -1.551", "run_times": ["ωB97X-D3(BJ) relaxations of a neutral species, with its vibrations, and its single points in four functionals and with spin–orbit coupling, and its ions at that structure, its Hartree–Fock orbitals and its dipole in small fields, in PySCF (19 atoms): 774 s on 8 vCPUs (AMD EPYC).", "ωB97X-D3(BJ) single points of a neutral and its cation, with the neutral's Hartree–Fock orbitals and G0W0 levels, in PySCF (19 atoms): 178 s on 4 vCPUs (Intel Xeon)."]}